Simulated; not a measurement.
{"formula": "Tm6Ni2Sn", "space_group": "Immm", "property": "Mössbauer parameters", "of": {"nucleus": "119Sn"}, "method": {"name": "r²SCAN", "program": "our DFT code", "known_error": "In our tests its isomer shifts missed 27 measured ones by 0.12 mm/s on average, and its splittings were typically a quarter off, and too large for tin(II)."}, "notes": ["The parameters are for atoms at rest. Velocities are for the γ ray of 23.87 keV. The splitting has the sign of eQVzz, for the excited level's tabulated quadrupole moment Q of −132 mb (Stone, IAEA, INDC(NDS)-0833, 2021). A site's number counts its element's sites in the structure's order.", "The isomer shift is against CaSnO₃ or SnO₂, from the density at the nucleus by a straight line that is fitted to the measured shifts of 27 sites. How well it ranks similar crystals hasn't been tested. Any hyperfine field from the 4f moments of Tm is left out.", "Spin–orbit coupling is left out, which can move the gradients at and beside Sn. In our tests it moved some heavy elements' by next to nothing, and Bi's in Bi₂Se₃ by over half.", "The remaining notes are on the crystal's structure and ground state.", "Tm is calculated as trivalent, with its 4f electrons held in the core, so their moment and levels are left out. Its PAW file is pslibrary's, regenerated with an added f projector that was set by agreement with VASP.", "The ground state's values with spin–orbit coupling are our DFT code's without it, plus the changes that VASP finds in r²SCAN, since our DFT code can't add it with our PAW files that hold 4f electrons in the core."], "values": {"sites": {"Sn1": {"isomer_shift_mm_per_s": 1.64, "quadrupole_splitting_mm_per_s": -0.45, "Vzz_1e21_V_per_m2": 5.27, "asymmetry": 0.48, "Vzz_axis": "along b"}, "Sn2": {"isomer_shift_mm_per_s": 1.9, "quadrupole_splitting_mm_per_s": -0.53, "Vzz_1e21_V_per_m2": 6.17, "asymmetry": 0.43, "Vzz_axis": "along b (towards a neighbouring Ni)"}}, "mean_isomer_shift_mm_per_s": 1.77}, "structure": {"cell": {"a": 9.157, "b": 9.498, "c": 9.933}, "sites": [["Tm", "8l", 0, 0.2925, 0.2301], ["Tm", "8m", 0.1916, 0, 0.1736], ["Tm", "8n", 0.2951, 0.3185, 0], ["Ni", "4g", 0, 0.1468, 0], ["Ni", "4i", 0, 0, 0.3738], ["Sn", "2b", 0, 0.5, 0.5], ["Sn", "2d", 0.5, 0, 0.5]], "relaxed_in": "r²SCAN", "starting_structure": "a calculated one from the Materials Project"}, "ground_state": {"method": "r²SCAN", "program": "our DFT code", "energy_above_hull_meV_per_atom": 29, "magnetic_order_without_4f_moments": "none"}, "notes_on_the_results": {"notes": ["By Löwdin's projections, Sn1's valence shell holds 1.34 s and 3.34 p electrons, of which the p orbital along the axis of Vzz holds 1.09 electrons, and the two across it 1.13 each on average; Sn2's valence shell holds 1.34 s and 3.18 p electrons, of which the p orbital along the axis of Vzz holds 1.01 electrons, and the two across it 1.09 each on average. These counts move charge from anions to cations, so they compare only between sites with like neighbours, and to about 0.03 electron. In our tests an imbalance of under 0.2 electron followed the gradient poorly. In a few test crystals an s electron was worth about +3.6 mm/s of shift, and a p electron −0.4."]}, "run_times": {"this_property": ["Our DFT code, r²SCAN single point with electric field gradients, 2 runs (18 atoms): 24 s (6×6×6 k-mesh) and 48 s (500 k-points) on 16 vCPUs (AMD EPYC).", "Our DFT code, r²SCAN single point (18 atoms, 6×6×6 k-mesh): 32 s on 16 vCPUs (AMD EPYC).", "Together these used 28 vCPU-minutes."]}}